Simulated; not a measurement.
{"fragment": "CH2C(C)CH", "formula": "C4H3", "covered_by": "tmm*, 2 in the cell, or 1.9 a nm²", "abbreviations": {"tmm": "trimethylenemethane, C4H6"}, "face": "RuAl(100)", "about": "Part of a network of reactions for the thermal atomic layer deposition of RuAl on itself. The slab was cut from the crystal at rev-vdW-DF2's lattice (a = 2.993 Å), and is 8.8 Å thick, with its lowest 57% of atoms held and Al outermost. In rev-vdW-DF2 it had the lowest surface energy of 8 endings of 5 low-index faces that aren't polar, each in its smallest cell, at chemical potentials midway between those of the film's equilibria with its two neighbouring solids. In rev-vdW-DF2's tests of this slab with Cl, CO and an adatom, a finer k-mesh than the energies' moved an energy of adsorption by up to 0.02 eV (0.9%), a wider cell (where the site was the same) by 0.02 eV (0.9%), and more held layers by 0.02 eV (1.2%), where the percentages are of those energies' mean size.", "method": "Plane-wave PAW DFT in our DFT code. rev-vdW-DF2 made the structures and vibrations, from starts that learned potentials proposed, and r²SCAN+rVV10, optB88-vdW and RPBE are single points on those structures. optB88-vdW is close kin to rev-vdW-DF2, so their agreement shows little. RPBE has no dispersion, so it binds large fragments too weakly, to the slab and to each other. A star marks what is adsorbed. Energies are electronic, with no zero-point energy unless they say so. PET-MAD ran with D3 dispersion. The slab is Al48Ru36, with its lowest 48 atoms held, in a cell of 1.07 nm² by 25 Å, with a dipole correction. Its k-mesh is 2×2 shifted for structures and 3×3 for energies, which are extrapolated from a Gaussian smearing of 0.2 eV. Each energy had a search for lower electronic states. rev-vdW-DF2's also tested for a magnet, and the other methods have spin only where it found one. In a bond or a structure the slab's atoms are marked (s) and the layer's (l), and z is from the slab's highest atom under the layer alone. Atoms count as bonded within 1.22 times the sum of their covalent radii plus 0.1 Å, and hollows of different stacking aren't told apart. Wavenumbers are with the slab held still, so by the reduced mass the stretch of a bond to one of its atoms is too low, by up to about half where that atom is much the lighter. The layer is held still too, so the stretch of a heavy atom's bond to one of its light atoms can be several times too low. The layer's copies are spectators, and whatever the equation names is added to them. Every structure has that same count, which stay whole on the slab but are arranged anew, and its energy is taken against the layer alone, as its own search arranged it, which needn't be the lowest way. What is added can squeeze the spectators into the rest of a small cell, which can cost more than on a wide face at this coverage. Only a metal atom that is added, bare or in a complex, may bond to spectators, and not if one of its ligands is their like. Any other bond to one counts as another species, and so as another step. Whether such a layer would form, or last at a process's temperature, isn't tested here.", "the_layer_alone_in_rev-vdW-DF2": {"copies_by_their_bonds": {"C to 1 Al (×3)": 2}}, "known_errors": ["Against 9 binding energies of H, O and small molecules on Ru, Rh and Ir, derived from measurements, the mean absolute error was 0.33 eV (29% of the mean size) in rev-vdW-DF2, 0.49 (43%) in r²SCAN+rVV10, 0.33 (29%) in optB88-vdW and 0.29 (25%) in RPBE. In rev-vdW-DF2, all of them were too strong. RPBE's error is mostly that of NH₃ and two alkanes, which it binds too weakly or not at all. In rev-vdW-DF2, 7 differences between them of over 0.2 eV (0.61 on average) were 25% off, and 100% had the right sign. So rev-vdW-DF2 missed our pass mark (0.2 eV and 25%, with differences under 50% off and 85% right in sign). Trends between faces are barely tested. No measured case had a halogen, a precursor or a large ligand, or was on Mo or a compound.", "That check is of clean faces. Among spectators only two values were checked, water's binding among O on Ru and CO's barrier to burning among O on Rh (with 0.44 of a layer, against the measured 0.5), and the mean absolute error was 0.18 eV (20% of the mean size) in rev-vdW-DF2, 0.33 (37%) in r²SCAN+rVV10, 0.18 (21%) in optB88-vdW and 0.27 (30%) in RPBE. These are too few for a pass.", "A lower arrangement may exist. A fragment that is no step's reactant has seldom had such a start.", "Of 161 random states and tops on covered faces, a search twice as long from another seed found one lower by over 0.1 eV for 29 (18%), by 1.12 eV at most, and only a higher one for 25. It found one for 1 of the 2 that had none.", "In 14 random cases with no spin in the narrower cells, VASP's r²SCAN+rVV10 gave the saddles' heights over their two ends within 0.008 eV of this program's on average (1.0% of their mean size), and 0.04 eV at worst."], "search": "The learned potential PET-MAD relaxed 56 starts, and then 32 changes to the lowest. One more had DFT's state on the clean face, held while the spectators settled. Some were set aside, as it broke up (14 starts); it bonded to a spectator (1 start). Another learned potential relaxed the lowest again. DFT relaxed 6 of the proposed structures.", "reaction": "4 CH4(g) → CH2C(C)CH* + 6.5 H2(g)", "its_energy_eV": {"covered": {"rev-vdW-DF2": 5.74, "r²SCAN+rVV10": 6.55, "optB88-vdW": 5.63, "RPBE": 7.14, "range": "1.51 eV, 24% of their mean size (0.92 eV without RPBE)", "signs": "agree"}, "clean": {"rev-vdW-DF2": 5.83, "r²SCAN+rVV10": 6.69, "optB88-vdW": 5.73, "RPBE": 7.01}}, "rise_from_the_clean_face_eV": {"rev-vdW-DF2": -0.09, "r²SCAN+rVV10": -0.13, "optB88-vdW": -0.1, "RPBE": 0.13, "range": "0.26 eV, 231% of their mean size (0.04 eV without RPBE)", "signs": "differ, but only by RPBE's"}, "in_rev-vdW-DF2": {"bonded": "C to 2 Al and 2 Ru; C to 1 Al (×2); C to 2 Al", "bonded_on_the_clean_face": "C to 2 Al and 2 Ru; C to 1 Al (×2); C to 2 Al", "bonds_to_the_slab_Å": {"C1–Al(s)": [1.9, 2.04], "C1–Ru(s)": [2.07, 2.22], "C2–Al(s)": [2.27], "C3–Al(s)": [2.1, 2.12], "C5–Al(s)": [2.14]}, "own_bonds_Å": {"C1–C2": 1.45, "C2–C3": 1.45, "C3–H4": 1.1, "C2–C5": 1.45, "C5–H6": 1.09, "C5–H7": 1.1}, "bader_charge_e": -3.02, "bader_charges_e": {"C1": -1.35, "C2": -0.1, "C3": -1.09, "H4": -0.01, "C5": -0.49, "H6": 0.01, "H7": 0.01}, "work_function_eV": {"the_layer_alone": 3.76, "with_it": 4.01}, "wavenumbers_cm-1": "164 242 268 326 364 503 541 604 627 688 771 822 919 1004 1054 1216 1254 1392 2954 2980 3067", "to_the_nearest_spectators_Å": ["H7–H(l) 2.19", "H6–H(l) 2.62"], "structure_Å": "C1 0.00 0.00 0.13; C2 0.02 0.74 1.37; C3 0.99 1.82 1.43; H4 1.11 2.28 2.42; C5 -1.18 0.61 2.18; H6 -1.30 1.27 3.03; H7 -1.48 -0.43 2.38; Ru(s) 0.56 0.89 -1.66; Ru(s) -1.08 -1.43 -1.19; Al(s) -1.91 0.73 0.17; Al(s) 1.30 -1.37 -0.12; Al(s) 0.21 2.96 -0.15; Al(s) 2.45 1.43 -0.05; H(l) -3.35 -1.56 2.61; H(l) -3.65 2.31 2.51"}, "run_times": ["a search for a fragment's layers with the learned potential PET-MAD (144 atoms): 2,945 s on 16 vCPUs (AMD EPYC).", "anneals by molecular dynamics, and relaxations with a learned potential, and not DFT (104 atoms): 141 s on one shared H100.", "relaxations with a learned potential, and not DFT, 2 runs (104 to 111 atoms): 1 to 2 s each on one shared H100.", "rev-vdW-DF2 relaxation of a slab in our DFT code, 11 runs (104 to 111 atoms): 65 to 191 s each on 16 vCPUs (AMD EPYC, Intel Xeon).", "rev-vdW-DF2 single point on a slab in our DFT code, with a search for lower electronic states, 4 runs (104 to 111 atoms): 25 to 391 s each on 16 vCPUs (AMD EPYC).", "a search for a fragment's poses with the learned potential PET-MAD (91 atoms): 434 s on 16 vCPUs (AMD EPYC).", "a search for a fragment's poses among spectators with the learned potential PET-MAD (111 atoms): 236 s on 16 vCPUs (AMD EPYC).", "a search for spectators' places around a held fragment with the learned potential PET-MAD (111 atoms): 99 s on 16 vCPUs (Intel Xeon).", "r²SCAN+rVV10 single point on a slab in our DFT code, with a search for lower electronic states, 2 runs (104 to 111 atoms): 158 to 363 s each on 16 vCPUs (AMD EPYC, Intel Xeon).", "optB88-vdW single point on a slab in our DFT code, with a search for lower electronic states, 2 runs (104 to 111 atoms): 67 to 84 s each on 16 vCPUs (Intel Xeon).", "RPBE single point on a slab in our DFT code, with a search for lower electronic states, 2 runs (104 to 111 atoms): 43 to 77 s each on 16 vCPUs (AMD EPYC, Intel Xeon).", "rev-vdW-DF2 force constants of an adsorbate by finite differences in our DFT code, 2 runs (111 atoms): 266 to 372 s each on 16 vCPUs (AMD EPYC)."]}